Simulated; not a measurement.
{"formula": "La5As2O10Br", "space_group": "C2/m", "property": "refractive index and optical absorption", "method": {"name": "r²SCAN by independent particles, moved to HSE06's gap, without excitons, local fields, phonons or spin–orbit coupling", "program": "dft", "known_error": "In our tests on 54 crystals with direct gaps over 1.2 eV, it missed the refractive index measured below the gap by 3% on average, while Abbe numbers were about a quarter too high, and absorption near the edge was often only half the measured."}, "notes": ["r²SCAN misplaces the f levels of La, so the transitions from or to them are unreliable.", "The remaining notes are on the crystal's structure and ground state.", "The gap in r²SCAN is typically 20 to 30% too narrow, by our tests."], "values": {"refractive_index_at_long_wavelengths": 2.01, "electronic_permittivity": 4.04, "refractive_index_at_589_nm": 2.05, "refractive_index_at_589_nm_by_polarisation": {"at 4° from c": 2.01, "along b": 2.06, "nearly perpendicular to the bc plane": 2.09}, "birefringence_at_long_wavelengths": 0.067, "birefringence_at_589_nm": 0.072, "abbe_number": 33, "onset_of_direct_absorption_at_1_per_μm_eV": 4.49, "onset_above_band_gap_eV": 0.08, "onset_of_direct_absorption_at_10_per_μm_eV": 5.01, "direct_absorption_at_589_nm_per_μm": 0, "efficiency_of_an_ideal_solar_cell_0.5_μm_thick_by_direct_absorption_percent": 0.0}, "structure": {"cell": {"a": 12.78, "b": 5.786, "c": 9.343, "beta": 117.5}, "sites": [["La", "2a", 0, 0, 0], ["La", "4i", 0.25, 0, 0.8683], ["La", "4i", 0.4971, 0, 0.7072], ["As", "4i", 0.2187, 0, 0.3849], ["O", "4i", 0.3557, 0, 0.3829], ["O", "8j", 0.1197, 0.2548, 0.9166], ["O", "8j", 0.1435, 0.2313, 0.2471], ["Br", "2c", 0, 0, 0.5]], "relaxed_in": "r²SCAN", "starting_structure": "a guess, made by putting other elements into another crystal's structure, and relaxing or resizing it with learned potentials"}, "ground_state": {"method": "r²SCAN", "program": "dft", "energy_above_hull_meV_per_atom": 0, "magnetic_order": "none"}, "notes_on_the_results": {"notes": ["Every transition is moved up by 0.84 eV, which makes the least direct gap 4.44 eV, as in HSE06. That is also its band gap, to within 0.02 eV.", "The transition across r²SCAN's least direct gap, at Γ, is weak: its Kane energy 2|p|²/m is 0.52 eV, as a mean over polarisations. The first transition at that point whose mean Kane energy is 1 eV or more lies 2.43 eV higher.", "Some polarisation reaches 1 per μm at 4.44 eV, and at 4.71 eV all of them do, a spread of 0.27 eV. The first polarisation lies at 13° from c and the last along a, 75° apart.", "Up to 11 eV, the mean ε₂, smoothed by 0.1 eV, has peaks of 5.2 at 7.1 eV and 5.7 at 10.4 eV.", "The onsets share the error of HSE06's gap. In our tests on crystals other than halides to which it gave 4 to 6 eV, HSE06 missed 14 measured band gaps by 0.4 eV on average, nearly always too narrow, and 28 edges of absorption by as much, either way."]}, "run_times": {"this_property": ["HSE06 single point with band energies (18 atoms, 24 k-points, bands at 4 k-points): 43 s on 16 vCPUs (Intel Xeon).", "r²SCAN single point with independent-particle optics (18 atoms, 60 k-points, 198 bands, k·p interpolation between the k-points): 2.9 min on 4 vCPUs (Intel Xeon).", "r²SCAN single point with independent-particle optics (18 atoms, 60 k-points, 1 k-point for the optics, 95 empty bands): 61 s on 4 vCPUs (Intel Xeon).", "Together these used 27 vCPU-minutes."]}}